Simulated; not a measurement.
{"material": "NiAl(110) on MgF₂(110) (rutile structure)", "family": "metal films on oxides and halides", "design": {"metal": "NiAl(110)", "substrate": "MgF2(110)"}, "interface": "NiAl(110) on MgF₂(110) (rutile structure)", "metal_structure": "caesium chloride", "model": "A clean film on a clean face, at 0 K. It is strained to a common cell with at least six of its atoms to a layer, and never to a smaller one or a multiple of that, even where the two lattices match, so it usually meets the face at many different sites. The work of adhesion is the work to part them, or twice the metal's surface energy if that is less. The contact angle follows from it by the Young–Dupré equation.", "method": "r²SCAN+rVV10 with PAW at 450 eV, in the DFT code. The learned potential PET-MAD searched for the face's reconstruction and the film's placing, and DFT relaxed the lowest that it found, with the ceramic's lower half held and the film's outer layers rigid. There is no dipole correction. Each material's crystal and surface energy, and an insulator's band edges, were calculated once beforehand, and aren't among this design's timed runs.", "check_against_measurements": {"summary": "The work of adhesion was compared with published wetting, mostly read at second hand (Harding 1970, Ogino 1973, Li 1992, Gladkikh 2015, and others). Nearly all is of liquid drops, whose works were divided by 0.78, the median ratio of the liquids' measured tensions to the calculated surface energies. On 46 pairs, changes were 0.73 J/m² off, against 0.84 for predicting none, but changes of substrate alone were no better than predicting none, and Fe, Co and Ni on silica came out about 1 J/m² too low. So the least change is supported only for a change of metal. A single contact angle, fitted to all pairs, does better, at 0.60. Pairs that reacted in the laboratory were left out, though some are allowed here, such as Ti on MgO. The angle was not scored, and the height and the barrier are unchecked. Three pairs that were found later, on Y₂O₃ and BaTiO₃, were missed by 0.4 to 0.6 J/m², and leave those figures nearly as they are. Only 16 of the listed crystals were compared, so the rest are unchecked, as are films of Sb, Bi and compounds.", "properties": {"work of adhesion": {"bar": "missed, with an error in a change of 0.73 J/m² where at most 0.45 was allowed, and 73% of signs right where 80% were needed", "least_change_taken_as_resolved": "0.8 J/m²"}}, "failed": {"a work of adhesion's change between two substrates": "an error in a change of 0.68 J/m², against a bar of 0.45 and 0.60 for predicting no change"}}, "warnings": ["The film is perfectly ordered, and none of its elements is let gather at a face. Its contact angle is only formal."], "work_of_adhesion_J_per_m2": 0.5, "work_to_part_J_per_m2": 0.5, "work_to_part_before_sides_relax_J_per_m2": 0.72, "work_to_part_by_PET_MAD_J_per_m2": 0.3, "contact_angle_degrees": 138, "metal_surface_energy_J_per_m2": 2.0, "ceramic_surface_energy_mean_of_both_faces_J_per_m2": 0.91, "first_layer_above_highest_ceramic_atom_angstrom": 2.12, "first_layer_to_nearest_ceramic_atom": {"Al–F": {"least_angstrom": 1.94, "mean_angstrom": 2.89}, "Al–Mg": {"least_angstrom": 3.37, "mean_angstrom": 3.55}, "Ni–F": {"least_angstrom": 2.39, "mean_angstrom": 3.13}, "Ni–Mg": {"least_angstrom": 3.4, "mean_angstrom": 3.69}}, "in_the_top_angstrom_of_a_cell_of_the_bare_face": "1 F", "area_angstrom2": 79.1, "film_principal_strains": [0.0298, -0.0492], "angle_as_laid_between_film_shortest_in_plane_bond_and_face_shortest_repeat_degrees": 23.2, "k_mesh": [4, 3, 1], "electron_barrier_with_HSE06_edges_eV": 2.7, "ceramic_HSE06_gap_on_its_mesh_eV": 9.54, "barrier_range_over_the_middle_atoms_eV": 1.19, "barrier_definition": "The bulk's HSE06 conduction edge, lined up on the electrostatic potential at the slab's middle atoms, less the slab's r²SCAN+rVV10 Fermi level. The range is the span of those atoms' line-ups. That span is between single sites of a thin, relaxed slab, and isn't the mean's error. In 173 test designs the innermost atoms alone moved the mean by at most about 0.25 eV.", "bulk_HSE06_and_r2SCAN_edges_seconds_on_16_CPUs": 7, "crystals": ["NiAl is indexed in Pm-3m, with a = 2.857 Å, as DFT relaxed it. It started from the Crystallography Open Database's entry 9008802, which PET-MAD relaxed first."], "structure_relaxed_by_PET_MAD": {"cell_angstrom": [[-6.511, 3.038, 0.0], [-6.511, -9.115, 0.0], [0.0, 0.0, 28.263]], "elements": ["F", "F", "F", "F", "Mg", "Mg", "Mg", "Mg", "Mg", "Mg", "Mg", "Mg", "F", "F", "F", "F", "F", "F", "F", "F", "F", "F", "F", "F", "F", "F", "F", "F", "Mg", "Mg", "Mg", "Mg", "Mg", "Mg", "Mg", "Mg", "F", "F", "F", "F", "F", "F", "F", "F", "F", "F", "F", "F", "F", "F", "F", "F", "Mg", "Mg", "Mg", "Mg", "Mg", "Mg", "Mg", "Mg", "F", "F", "F", "F", "F", "F", "F", "F", "F", "F", "F", "F", "Al", "Al", "Al", "Al", "Al", "Al", "Al", "Ni", "Ni", "Ni", "Ni", "Ni", "Ni", "Ni", "Al", "Al", "Al", "Al", "Al", "Al", "Al", "Ni", "Ni", "Ni", "Ni", "Ni", "Ni", "Ni", "Al", "Al", "Al", "Al", "Al", "Al", "Al", "Ni", "Ni", "Ni", "Ni", "Ni", "Ni", "Ni", "Al", "Al", "Al", "Al", "Al", "Al", "Al", "Ni", "Ni", "Ni", "Ni", "Ni", "Ni", "Ni"], "positions_angstrom": [[-9.766, -6.081, 5.5], [-9.766, -3.042, 5.5], [-3.255, -0.004, 5.5], [-3.255, -3.042, 5.5], [-9.764, -4.561, 6.635], [-9.764, -1.523, 6.635], [-3.253, 1.515, 6.635], [-3.253, -1.523, 6.635], [-6.509, -6.079, 6.85], [-6.509, -3.041, 6.85], [-6.509, 3.035, 6.85], [-6.509, -0.003, 6.85], [-11.793, -4.56, 6.673], [-5.281, -4.56, 6.673], [-5.281, 1.516, 6.673], [-5.281, -1.522, 6.673], [-7.736, -4.56, 6.669], [-7.736, -1.522, 6.669], [-7.736, -7.598, 6.669], [-1.224, -1.522, 6.669], [-9.764, -6.079, 8.052], [-9.764, -3.04, 8.052], [-3.253, -0.002, 8.052], [-3.253, -3.04, 8.052], [-6.511, -6.077, 8.766], [-6.511, -3.039, 8.766], [-6.511, 3.038, 8.766], [-6.511, -0.0, 8.766], [-6.511, -4.557, 10.04], [-6.511, -1.519, 10.04], [-6.511, -7.596, 10.04], [-6.511, 1.519, 10.04], [-9.767, -6.076, 10.04], [-9.767, -3.038, 10.04], [-3.256, -0.0, 10.04], [-3.256, -3.038, 10.04], [-8.483, -4.557, 10.04], [-8.483, -1.519, 10.04], [-8.483, -7.596, 10.04], [-1.971, -1.519, 10.04], [-11.052, -4.557, 10.04], [-4.54, -4.557, 10.04], [-4.54, 1.519, 10.04], [-4.54, -1.519, 10.04], [-6.504, -6.071, 11.362], [-6.515, -3.039, 11.343], [-6.514, 3.038, 11.382], [-6.524, -0.006, 11.362], [-9.769, -6.088, 11.994], [-9.777, -3.024, 12.055], [-3.252, 0.014, 11.992], [-3.244, -3.052, 12.054], [-9.772, -4.595, 13.267], [-9.768, -1.517, 13.361], [-3.257, 1.52, 13.298], [-3.254, -1.48, 13.262], [-6.533, -6.064, 13.336], [-6.513, -3.038, 13.278], [-6.513, 3.038, 13.384], [-6.492, -0.012, 13.339], [-11.755, -4.521, 13.405], [-5.236, -4.562, 13.419], [-5.249, 1.51, 13.383], [-5.247, -1.528, 13.318], [-7.779, -4.549, 13.33], [-7.788, -1.514, 13.425], [-7.775, -7.585, 13.388], [-1.269, -1.555, 13.409], [-9.817, -6.075, 14.5], [-9.615, -3.126, 14.596], [-3.212, -0.003, 14.494], [-3.419, -2.941, 14.597], [-17.742, -4.755, 16.673], [-13.925, -8.224, 16.623], [-16.738, -8.708, 16.473], [-15.834, -12.522, 16.474], [-19.541, -9.096, 16.633], [-18.644, -13.006, 16.628], [-14.828, -4.323, 16.671], [-10.216, -5.636, 16.752], [-13.03, -6.058, 16.717], [-15.848, -6.479, 16.747], [-14.826, -10.397, 16.841], [-18.634, -6.935, 16.737], [-17.745, -10.833, 16.842], [-20.447, -11.258, 16.737], [-11.635, -5.842, 18.696], [-14.428, -6.277, 18.694], [-17.22, -6.71, 18.693], [-16.286, -10.617, 18.711], [-13.472, -10.186, 18.739], [-19.101, -11.048, 18.739], [-21.864, -11.485, 18.693], [-16.287, -4.539, 18.705], [-12.582, -8.006, 18.764], [-15.37, -8.44, 18.69], [-20.952, -9.312, 18.709], [-18.131, -8.883, 18.708], [-17.202, -12.792, 18.69], [-13.479, -4.113, 18.764], [-17.682, -4.757, 20.742], [-13.961, -8.229, 20.742], [-16.751, -8.663, 20.742], [-15.821, -12.569, 20.742], [-19.542, -9.097, 20.742], [-18.612, -13.003, 20.742], [-14.891, -4.323, 20.742], [-10.24, -5.625, 20.742], [-13.03, -6.059, 20.742], [-15.821, -6.493, 20.742], [-14.891, -10.399, 20.742], [-18.612, -6.927, 20.742], [-17.682, -10.833, 20.742], [-20.472, -11.267, 20.742], [-11.635, -5.842, 22.763], [-14.426, -6.276, 22.763], [-17.216, -6.71, 22.763], [-16.286, -10.616, 22.763], [-13.496, -10.182, 22.763], [-19.077, -11.05, 22.763], [-21.867, -11.484, 22.763], [-16.286, -4.54, 22.763], [-12.565, -8.012, 22.763], [-15.356, -8.446, 22.763], [-20.937, -9.314, 22.763], [-18.147, -8.88, 22.763], [-17.216, -12.786, 22.763], [-13.496, -4.106, 22.763]]}, "structure_relaxed_by_DFT": {"cell_angstrom": [[-6.511, 3.038, 0.0], [-6.511, -9.115, 0.0], [0.0, 0.0, 28.263]], "elements": ["F", "F", "F", "F", "Mg", "Mg", "Mg", "Mg", "Mg", "Mg", "Mg", "Mg", "F", "F", "F", "F", "F", "F", "F", "F", "F", "F", "F", "F", "F", "F", "F", "F", "Mg", "Mg", "Mg", "Mg", "Mg", "Mg", "Mg", "Mg", "F", "F", "F", "F", "F", "F", "F", "F", "F", "F", "F", "F", "F", "F", "F", "F", "Mg", "Mg", "Mg", "Mg", "Mg", "Mg", "Mg", "Mg", "F", "F", "F", "F", "F", "F", "F", "F", "F", "F", "F", "F", "Al", "Al", "Al", "Al", "Al", "Al", "Al", "Ni", "Ni", "Ni", "Ni", "Ni", "Ni", "Ni", "Al", "Al", "Al", "Al", "Al", "Al", "Al", "Ni", "Ni", "Ni", "Ni", "Ni", "Ni", "Ni", "Al", "Al", "Al", "Al", "Al", "Al", "Al", "Ni", "Ni", "Ni", "Ni", "Ni", "Ni", "Ni", "Al", "Al", "Al", "Al", "Al", "Al", "Al", "Ni", "Ni", "Ni", "Ni", "Ni", "Ni", "Ni"], "positions_angstrom": [[-9.766, -6.081, 5.5], [-9.766, -3.042, 5.5], [-3.255, -0.004, 5.5], [-3.255, -3.042, 5.5], [-9.764, -4.561, 6.635], [-9.764, -1.523, 6.635], [-3.253, 1.515, 6.635], [-3.253, -1.523, 6.635], [-6.509, -6.079, 6.85], [-6.509, -3.041, 6.85], [-6.509, 3.035, 6.85], [-6.509, -0.003, 6.85], [-11.793, -4.56, 6.673], [-5.281, -4.56, 6.673], [-5.281, 1.516, 6.673], [-5.281, -1.522, 6.673], [-7.736, -4.56, 6.669], [-7.736, -1.522, 6.669], [-7.736, -7.598, 6.669], [-1.224, -1.522, 6.669], [-9.764, -6.079, 8.052], [-9.764, -3.04, 8.052], [-3.253, -0.002, 8.052], [-3.253, -3.04, 8.052], [-6.511, -6.077, 8.766], [-6.511, -3.039, 8.766], [-6.511, 3.038, 8.766], [-6.511, -0.0, 8.766], [-6.511, -4.557, 10.04], [-6.511, -1.519, 10.04], [-6.511, -7.596, 10.04], [-6.511, 1.519, 10.04], [-9.767, -6.076, 10.04], [-9.767, -3.038, 10.04], [-3.256, 0.0, 10.04], [-3.256, -3.038, 10.04], [-8.483, -4.557, 10.04], [-8.483, -1.519, 10.04], [-8.483, -7.596, 10.04], [-1.971, -1.519, 10.04], [-11.052, -4.557, 10.04], [-4.54, -4.557, 10.04], [-4.54, 1.519, 10.04], [-4.54, -1.519, 10.04], [-6.502, -6.071, 11.33], [-6.513, -3.038, 11.321], [-6.512, 3.038, 11.357], [-6.523, -0.005, 11.33], [-9.769, -6.085, 11.966], [-9.778, -3.021, 12.036], [-3.257, 0.009, 11.965], [-3.247, -3.055, 12.035], [-9.768, -4.597, 13.261], [-9.77, -1.517, 13.372], [-3.258, 1.519, 13.272], [-3.26, -1.479, 13.257], [-6.53, -6.068, 13.304], [-6.514, -3.038, 13.272], [-6.514, 3.039, 13.38], [-6.498, -0.008, 13.306], [-11.758, -4.525, 13.346], [-5.238, -4.565, 13.348], [-5.256, 1.512, 13.312], [-5.256, -1.525, 13.26], [-7.772, -4.55, 13.263], [-7.791, -1.51, 13.351], [-7.771, -7.587, 13.31], [-1.27, -1.552, 13.345], [-9.801, -6.087, 14.458], [-9.613, -3.133, 14.587], [-3.222, 0.008, 14.455], [-3.424, -2.937, 14.586], [-17.748, -4.758, 16.692], [-13.932, -8.224, 16.643], [-16.736, -8.724, 16.48], [-15.844, -12.518, 16.482], [-19.546, -9.1, 16.642], [-18.647, -13.015, 16.644], [-14.833, -4.326, 16.693], [-10.224, -5.633, 16.782], [-13.035, -6.062, 16.778], [-15.847, -6.491, 16.777], [-14.817, -10.401, 16.864], [-18.635, -6.943, 16.79], [-17.763, -10.839, 16.864], [-20.454, -11.258, 16.792], [-11.633, -5.843, 18.718], [-14.438, -6.28, 18.716], [-17.219, -6.716, 18.71], [-16.29, -10.619, 18.714], [-13.477, -10.189, 18.764], [-19.103, -11.048, 18.765], [-21.872, -11.483, 18.712], [-16.291, -4.541, 18.713], [-12.588, -8.006, 18.774], [-15.368, -8.449, 18.708], [-20.957, -9.313, 18.715], [-18.134, -8.886, 18.712], [-17.212, -12.788, 18.71], [-13.481, -4.117, 18.774], [-17.685, -4.759, 20.753], [-13.965, -8.231, 20.753], [-16.755, -8.665, 20.753], [-15.825, -12.571, 20.753], [-19.546, -9.099, 20.753], [-18.616, -13.005, 20.753], [-14.895, -4.325, 20.753], [-10.244, -5.627, 20.753], [-13.034, -6.061, 20.753], [-15.825, -6.495, 20.753], [-14.895, -10.401, 20.753], [-18.616, -6.929, 20.753], [-17.685, -10.835, 20.753], [-20.476, -11.269, 20.753], [-11.639, -5.844, 22.773], [-14.43, -6.278, 22.773], [-17.22, -6.712, 22.773], [-16.29, -10.618, 22.773], [-13.5, -10.184, 22.773], [-19.081, -11.052, 22.773], [-21.871, -11.486, 22.773], [-16.29, -4.542, 22.773], [-12.569, -8.014, 22.773], [-15.36, -8.448, 22.773], [-20.941, -9.316, 22.773], [-18.15, -8.882, 22.773], [-17.22, -12.788, 22.773], [-13.5, -4.108, 22.773]]}, "run_times": ["search of a film's placings with PET-MAD (128 atoms): 109 s on 16 vCPUs (AMD EPYC).", "r²SCAN+rVV10 relaxation of a slab, 5 runs (56 to 128 atoms): 44 to 875 s each on 16 vCPUs (AMD EPYC, Intel Xeon).", "r²SCAN+rVV10 levels of a slab (128 atoms): 311 s on 16 vCPUs (Intel Xeon)."]}